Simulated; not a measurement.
{"material": "amorphous Zr₇₃Ni₁₄Cu₁₃", "family": "amorphous metals", "design": {"base": "Zr", "second": "Cu", "second_percent": 13, "third": "Ni", "third_percent": 14, "fourth": null, "fourth_percent": 0}, "nominal_atomic_percent": {"Cu": 13.0, "Ni": 14.0, "Zr": 73.0}, "method": "The learned potential PET-MAD-S 1.6 cooled 6 melts of about 100 atoms (starting temperature 1700 to 2100 K) at 14 to 16 K/ps, with its pressure corrected to DFT's, to 45% of their starting temperature, and then to 300 K in a few ps. r²SCAN then relaxed each glass's atoms and volume at 0 K. So fast a quench leaves more disorder than a real glass has, and the composition may really crystallise or unmix. VASP then calculated the cells in r²SCAN at one k-point, without spin. A cell counts as relaxed if no force is over 0.15 eV/Å. For the moduli, our DFT code relaxed the atoms of each cell further, to a tolerance of 0.01 eV/Å, in r²SCAN at one k-point, at VASP's volume and with spin treated as in VASP. In the cells that gave moduli, atoms moved by up to 0.52 Å, so some of the moduli are of a slightly different structure from the other values'. Our DFT code then relaxed the atoms again under each of six strains, at ±1%. A cell gives no moduli if an atom then moves by over 0.15 Å. The cells that stay elastic may be stiffer than the others. One k-point is coarse for a metal, so a finer mesh could move the moduli either way. The moduli are Voigt's averages, an upper bound. Neighbours are counted within the mean of their solid-angle shells, and their means are over the atoms. The mean bond length averages each kind of bond's median. The formation energy is from the elements' crystals and molecules, whose runs had their own cutoff and k-meshes, with no correction.", "check_against_measurements": {"summary": "Against measurements on amorphous metals, this method's mean error, and its root-mean-square error in a change, were: density 3% high and 9% (31 cases); Young's modulus 9% low and 17% (58 cases, and 2 with no value). Over amorphous materials of all sorts, they were 1% high and 2% for 50 bond lengths, and 1% high and 13% for 53 coordination numbers. No formation energy or thermal conductivity was compared. Magnetisations were compared almost only for alloys rich in Fe, Co and Ni. The spins start parallel, so a dilute alloy can keep a moment here and really be no ferromagnet, as Co₄₅Y₅₅ did, with 0.12 T. Moduli for which DFT relaxed the atoms under strain, as here, weren't compared with measurements. In those that were, a learned potential proposed how the atoms shift, which relaxes them less fully, and so gives stiffer values. So this record's method is probably further below measured moduli, on average, than that comparison shows.", "properties": {"density": {"bar": "missed, with an error in a change of 9%, against a bar of 5.5% and 80% for predicting no change", "least_change_taken_as_resolved": "10%"}, "Young's modulus": {"bar": "unchecked", "least_change_taken_as_resolved": "22%"}}}, "density_g_per_cm3": {"mean": 6.935, "standard_error": 0.004, "cells": 6}, "youngs_modulus_gpa": {"mean": 53.332, "standard_error": 3.38, "cells": 4}, "mean_coordination": {"mean": 12.253, "standard_error": 0.048, "cells": 6}, "mean_bond_length_angstrom": {"mean": 3.046, "standard_error": 0.003, "cells": 6}, "formation_energy_ev_per_atom": {"mean": -0.06, "standard_error": 0.002, "cells": 6}, "reuss_lower_bound_on_youngs_modulus_gpa": 48.785, "neighbours": {"Cu": {"Cu": {"number": 0.744, "median_distance_angstrom": 2.62}, "Ni": {"number": 1.013, "median_distance_angstrom": 2.62}, "Zr": {"number": 8.564, "median_distance_angstrom": 2.842}}, "Ni": {"Cu": {"number": 0.94, "median_distance_angstrom": 2.62}, "Ni": {"number": 0.667, "median_distance_angstrom": 2.607}, "Zr": {"number": 8.405, "median_distance_angstrom": 2.759}}, "Zr": {"Cu": {"number": 1.525, "median_distance_angstrom": 2.842}, "Ni": {"number": 1.612, "median_distance_angstrom": 2.759}, "Zr": {"number": 9.89, "median_distance_angstrom": 3.229}}}, "notes_on_the_results": {"remarks": ["Cell 5 gave no elastic constants. An atom moved by over 0.15 Å under a strain of 1%, which doesn't count as elastic.", "Cell 6 gave no elastic constants. An atom moved by over 0.15 Å under a strain of 1%, which doesn't count as elastic."]}, "run_times": ["tight r²SCAN relaxation in our DFT code, 6 runs (97 to 103 atoms): 45 to 194 s each on 16 vCPUs (AMD EPYC, Intel Xeon).", "r²SCAN relaxations in our DFT code at a strain of each sign, 26 runs (97 to 103 atoms): 81 to 305 s each on 16 vCPUs (AMD EPYC, Intel Xeon)."]}